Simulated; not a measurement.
{"formula": "Y2FeSi2", "space_group": "Immm", "property": "magnetocrystalline anisotropy and orbital moments", "method": {"name": "r²SCAN with spin–orbit coupling, in the projected form, by second variation, summed by tetrahedra", "program": "dft", "known_error": "On 20 ferromagnetic metals in our tests, given their measured structures and orders, it had the measured easy direction for 16 and the anisotropy constant within a factor of two for 10, but another order can reverse its sign. r²SCAN has no unique form for spins that can tilt. On 60 random magnets with small cells, in the DFT code but with smearing, older PAW data and coarser k-meshes, the spin–orbit part in its multicollinear form, which we trust less, differed from the projected form's by a median of 21%, and had the other sign for 6. In the projected form, second variation came within 10% of self-consistent runs for 56 of the 58 of those that had both."}, "notes": ["In the calculated order, spins are opposed in all of the Fe–Fe pairs at 4.00 Å and in none at 5.55 Å. The real crystal's pattern can be another.", "The anisotropy is for 0 K, and includes the dipolar energy. We haven't tested the orbital moments against measurements.", "The remaining notes are on the crystal's structure and ground state.", "r²SCAN puts the magnetic metals Cr, Fe and Co too low in energy beside many of their compounds, so one that has been made can seem unstable, most of all where that element is among its competing phases.", "r²SCAN can give a metal moments that are too large, or that the real one lacks, and can choose the wrong order."], "caution": "The crystal's structure or ground state is in some doubt; see the notes after the results.", "structure": {"cell": {"a": 4.001, "b": 5.554, "c": 8.833}, "sites": [["Y", "4i", 0, 0, 0.3044], ["Fe", "2b", 0, 0.5, 0.5], ["Si", "4g", 0, 0.232, 0]], "relaxed_in": "r²SCAN", "starting_structure": "a calculated one from the Alexandria database"}, "values": {"anisotropy_constant_MJ_per_m3": 0.12, "anisotropy_energy_meV_per_magnetic_atom": 0.073, "easy_axis": "b", "hard_axis": "[−0.46 0 1]", "direction_is_clear_of_the_k_point_error": true, "orbital_moments_μB": {"spins along b": {"Y": -0.002, "Fe": 0.056}, "spins along [1 0 0.09]": {"Y": -0.001, "Fe": 0.062}}}, "ground_state": {"method": "r²SCAN", "program": "dft", "energy_above_hull_meV_per_atom": 65, "magnetic_order": "antiferromagnetic"}, "notes_on_the_results": {"notes": ["Spin–orbit coupling is added to the collinear state by second variation. In r²SCAN the spin moments within atomic spheres are Y ±0.04, Fe ±2.46 μB.", "The easiest direction is b. Spins along [1 0 0.09] cost 0.073 meV per magnetic atom more, and along [−0.46 0 1], the hardest, 0.239. The barrier between the first two is K = 0.119 MJ/m³, to within about 0.007 from the k-points and how they are summed. The order has less symmetry than the crystal, and this is for the domain whose spins are reversed by the shortest step along [1 1 −1] and kept by that along [111].", "In meV per magnetic atom, the energy along [1 0 0.09] less that along b is made of +0.066 from spin–orbit coupling in second variation with smearing, −0.006 from removing the smearing and +0.012 from the dipolar fields between the atoms (without a sample's shape). Half the change in each element's spin–orbit energy is Y +0.007, Fe +0.036, Si +0.023. That splits what two elements cause together equally between them, and would add up to the first part if second order were exact.", "Orbital moments are means over a site's atoms, projected on orthogonalised (Löwdin) atomic orbitals, in second variation, and positive where parallel to the atom's spin.", "The dipolar part is summed over the spin density of the run without spin–orbit coupling. It leaves out each atom's field on itself, taking an atom to be all the points that lie nearest to it. With touching spheres as the atoms, it would be +0.014 meV per magnetic atom, in place of +0.012.", "In its projected form, r²SCAN sees the spin density only along the direction that is being tested, so a tilt of the spins away from that direction has no exchange field.", "The finest k-mesh has 1,536 points. The directions' energies are summed on it by tetrahedra, which have no smearing but converge more slowly with the k-mesh. The density, the spin and orbital moments and the elements' shares have a Gaussian smearing of 0.1 eV. The PAW data and the cutoff, of 561 eV, are the defaults of the DFT code.", "The remaining notes are on the crystal's structure and ground state.", "Another structure of this formula, one from the Materials Project in space group C2/m, lies 42 meV per atom below the crystal."]}, "run_times": {"this_property": ["r²SCAN single point (10 atoms, 192 k-points, spin-polarised): 43 s on 4 vCPUs (Intel Xeon).", "NumPy and SciPy, dipolar sum over the spin density: 8 s on 4 vCPUs (Intel Xeon).", "r²SCAN single point with force-theorem magnetic anisotropy, continued from the converged state (10 atoms, 192 k-points, 1,536-point k-mesh for the non-self-consistent bands, spin-polarised): 7.7 min on 4 vCPUs (Intel Xeon).", "Together these used 34 vCPU-minutes."]}}